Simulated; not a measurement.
{"series": "A free film of tetragonal (P4₂/nmc) ZrO2 with (001) faces, 6 layers of cations thick, at its crystal's own lattice, with n × (NH3 taken up) on each face of the cell", "what_changes": "the number n", "about": "These values are gathered from the members' own records, and the series may have further members that aren't given here. A pair of members is compared in the methods that have both. The methods disagree on it if two put it in opposite orders, each by more than any stated margin, and it's otherwise too close to tell if one is within that margin. Signs are counted likewise. A percentage is null where the mean size is within the margin. Agreement between methods doesn't show that they're right.", "quantities": [{"quantity": "the film's energy over the compound's usual crystal, against free NH3 at 0 K, in meV per cation", "methods_and_checks": ["Single points, in VASP unless another code is named, on r²SCAN+rVV10 structures that the learned potential PET-MAD searched, at 0 K with static nuclei. One-shot HSE06 is HSE06's energy and levels on r²SCAN+rVV10's orbitals, without self-consistency. r²SCAN+rVV10's adsorption energies of water, with no vibrations, against 10 heats measured on oxides' powders: 39% off on average (our mark is 25%), and 10 are too large in size; the changes between them are 59% off (mark 50%), and 26 of 33 go the right way. This missed our marks. r²SCAN+rVV10's adsorption energies of water and ammonia, with no vibrations, against 6 from thermal desorption off single faces of TiO2 and MgO: 24% off on average (our mark is 25%), and 5 are too large in size; the changes between them are 40% off (mark 50%), and 6 of 6 go the right way. This met our marks. r²SCAN+rVV10's surface energies with water, against 7 measured on powders: 62% off on average (our mark is 25%), and 0 are too large in size; the changes between them are 92% off (mark 50%), and 13 of 17 go the right way. This missed our marks. A search with twice the effort, from another seed, found a lower form, by over 0.02 J/m², in 3 of 34 films with an ending or moved ions that keep their phase. The largest gain was 0.09 J/m², or 8% of their mean surface energy. The records give the forms so found, but a film with no such start may have missed as much."], "members": [{"member": "n = 1", "note": "It has left its phase, as it was cut. The bare film that its change counts from is only metastable, 0.03 J/m² over one that has left the phase, in r²SCAN+rVV10.", "r²SCAN+rVV10": 271.8, "r²SCAN": 237.6, "PBEsol": 214.4, "LDA": 212.2, "one-shot HSE06": 225.4, "HSE06": 225.1}, {"member": "n = 2", "note": "A film that we count as having left this phase is 0.11 J/m² lower in r²SCAN+rVV10. The first empty level of the film lies so near the vacuum's that it may be a state of the vacuum. Any faces with which it leaves its phase are passed over, so its faces needn't be those that it has at other thicknesses. The bare film that its change counts from is only metastable, 0.03 J/m² over one that has left the phase, in r²SCAN+rVV10.", "r²SCAN+rVV10": 184.1, "r²SCAN": 187.5, "PBEsol": 173.3, "LDA": 108.2, "one-shot HSE06": 223.2, "HSE06": 222.3}], "agreement": {"margin": 3.0, "all methods": {"on_each_member's_sign": {"agree": 2, "disagree": 0}, "on_each_pair's_order": {"agree": 0, "disagree": 0, "too_close_to_tell": 1}}, "r²SCAN against r²SCAN+rVV10": {"on_each_member's_sign": {"agree": 2, "disagree": 0}, "on_each_pair's_order": {"agree": 1, "disagree": 0}, "mean_difference": -15.4, "mean_absolute_difference_as_percent_of_the_mean_size": 8.2, "mean_absolute_difference_in_changes_between_members_as_percent_of_their_mean_size": 42.9}, "PBEsol against r²SCAN+rVV10": {"on_each_member's_sign": {"agree": 2, "disagree": 0}, "on_each_pair's_order": {"agree": 1, "disagree": 0}, "mean_difference": -34.1, "mean_absolute_difference_as_percent_of_the_mean_size": 15.0, "mean_absolute_difference_in_changes_between_members_as_percent_of_their_mean_size": 53.1}, "LDA against r²SCAN+rVV10": {"on_each_member's_sign": {"agree": 2, "disagree": 0}, "on_each_pair's_order": {"agree": 1, "disagree": 0}, "mean_difference": -67.8, "mean_absolute_difference_as_percent_of_the_mean_size": 29.7, "mean_absolute_difference_in_changes_between_members_as_percent_of_their_mean_size": 18.6}, "one-shot HSE06 against r²SCAN+rVV10": {"on_each_member's_sign": {"agree": 2, "disagree": 0}, "on_each_pair's_order": {"agree": 0, "disagree": 0, "too_close_to_tell": 1}, "mean_difference": -3.65, "mean_absolute_difference_as_percent_of_the_mean_size": 18.8, "mean_absolute_difference_in_changes_between_members_as_percent_of_their_mean_size": 97.5}, "HSE06 against r²SCAN+rVV10": {"on_each_member's_sign": {"agree": 2, "disagree": 0}, "on_each_pair's_order": {"agree": 0, "disagree": 0, "too_close_to_tell": 1}, "mean_difference": -4.25, "mean_absolute_difference_as_percent_of_the_mean_size": 18.6, "mean_absolute_difference_in_changes_between_members_as_percent_of_their_mean_size": 96.8}}}, {"quantity": "the film's gap, in eV", "methods_and_checks": ["Single points, in VASP unless another code is named, on r²SCAN+rVV10 structures that the learned potential PET-MAD searched, at 0 K with static nuclei. One-shot HSE06 is HSE06's energy and levels on r²SCAN+rVV10's orbitals, without self-consistency. The crystals' ionisation energies in HSE06, one-shot or self-consistent, against 9 from photoemission on oxides and GaN: 7% off on average (our mark is 10%), and 3 are too large in size; the changes between them are 71% off (mark 50%), and 24 of 27 go the right way. This missed our marks. A search with twice the effort, from another seed, found a lower form, by over 0.02 J/m², in 3 of 34 films with an ending or moved ions that keep their phase. The largest gain was 0.09 J/m², or 8% of their mean surface energy. The records give the forms so found, but a film with no such start may have missed as much. With hydrogen on the faces, the levels depend on which of several nearly tied arrangements is lowest. In 33 of our first 94 watered films with several forms, those within 0.1 eV of each other differed by over 0.5 eV in the vacuum's step, and by up to 1.9 eV, or 30% of an ionisation energy. One-shot gaps are wider than self-consistent ones by 10% in TiO2, 32% in CeO2, and within 5% of them in our other compounds that had both."], "members": [{"member": "n = 1", "note": "It has left its phase, as it was cut. The bare film that its change counts from is only metastable, 0.03 J/m² over one that has left the phase, in r²SCAN+rVV10.", "r²SCAN+rVV10": 4.52, "one-shot HSE06": 5.62, "HSE06": 5.45}, {"member": "n = 2", "note": "A film that we count as having left this phase is 0.11 J/m² lower in r²SCAN+rVV10. The first empty level of the film lies so near the vacuum's that it may be a state of the vacuum. Any faces with which it leaves its phase are passed over, so its faces needn't be those that it has at other thicknesses. The bare film that its change counts from is only metastable, 0.03 J/m² over one that has left the phase, in r²SCAN+rVV10.", "r²SCAN+rVV10": 3.98, "one-shot HSE06": 4.61, "HSE06": 4.51}], "agreement": {"margin": 0.05, "all methods": {"on_each_member's_sign": {"agree": 2, "disagree": 0}, "on_each_pair's_order": {"agree": 1, "disagree": 0}}, "one-shot HSE06 against r²SCAN+rVV10": {"on_each_member's_sign": {"agree": 2, "disagree": 0}, "on_each_pair's_order": {"agree": 1, "disagree": 0}, "mean_difference": 0.865, "mean_absolute_difference_as_percent_of_the_mean_size": 20.4, "mean_absolute_difference_in_changes_between_members_as_percent_of_their_mean_size": 87.0}, "HSE06 against r²SCAN+rVV10": {"on_each_member's_sign": {"agree": 2, "disagree": 0}, "on_each_pair's_order": {"agree": 1, "disagree": 0}, "mean_difference": 0.73, "mean_absolute_difference_as_percent_of_the_mean_size": 17.2, "mean_absolute_difference_in_changes_between_members_as_percent_of_their_mean_size": 74.1}}}, {"quantity": "the energy of the change from the bare film, against free NH3 at 0 K, in eV for each (NH3 taken up)", "methods_and_checks": ["Single points, in VASP unless another code is named, on r²SCAN+rVV10 structures that the learned potential PET-MAD searched, at 0 K with static nuclei. One-shot HSE06 is HSE06's energy and levels on r²SCAN+rVV10's orbitals, without self-consistency. r²SCAN+rVV10's adsorption energies of water, with no vibrations, against 10 heats measured on oxides' powders: 39% off on average (our mark is 25%), and 10 are too large in size; the changes between them are 59% off (mark 50%), and 26 of 33 go the right way. This missed our marks. r²SCAN+rVV10's adsorption energies of water and ammonia, with no vibrations, against 6 from thermal desorption off single faces of TiO2 and MgO: 24% off on average (our mark is 25%), and 5 are too large in size; the changes between them are 40% off (mark 50%), and 6 of 6 go the right way. This met our marks. r²SCAN+rVV10's surface energies with water, against 7 measured on powders: 62% off on average (our mark is 25%), and 0 are too large in size; the changes between them are 92% off (mark 50%), and 13 of 17 go the right way. This missed our marks. A search with twice the effort, from another seed, found a lower form, by over 0.02 J/m², in 3 of 34 films with an ending or moved ions that keep their phase. The largest gain was 0.09 J/m², or 8% of their mean surface energy. The records give the forms so found, but a film with no such start may have missed as much."], "members": [{"member": "n = 1", "note": "It has left its phase, as it was cut. The bare film that its change counts from is only metastable, 0.03 J/m² over one that has left the phase, in r²SCAN+rVV10.", "r²SCAN+rVV10": -1.394, "r²SCAN": -1.286, "PBEsol": -1.37, "LDA": -1.74, "one-shot HSE06": -1.275, "HSE06": -1.275}, {"member": "n = 2", "note": "A film that we count as having left this phase is 0.11 J/m² lower in r²SCAN+rVV10. The first empty level of the film lies so near the vacuum's that it may be a state of the vacuum. Any faces with which it leaves its phase are passed over, so its faces needn't be those that it has at other thicknesses. The bare film that its change counts from is only metastable, 0.03 J/m² over one that has left the phase, in r²SCAN+rVV10.", "r²SCAN+rVV10": -0.96, "r²SCAN": -0.794, "PBEsol": -0.808, "LDA": -1.182, "one-shot HSE06": -0.644, "HSE06": -0.646}], "agreement": {"margin": 0.03, "all methods": {"on_each_member's_sign": {"agree": 2, "disagree": 0}, "on_each_pair's_order": {"agree": 1, "disagree": 0}}, "r²SCAN against r²SCAN+rVV10": {"on_each_member's_sign": {"agree": 2, "disagree": 0}, "on_each_pair's_order": {"agree": 1, "disagree": 0}, "mean_difference": 0.137, "mean_absolute_difference_as_percent_of_the_mean_size": 11.6, "mean_absolute_difference_in_changes_between_members_as_percent_of_their_mean_size": 13.4}, "PBEsol against r²SCAN+rVV10": {"on_each_member's_sign": {"agree": 2, "disagree": 0}, "on_each_pair's_order": {"agree": 1, "disagree": 0}, "mean_difference": 0.088, "mean_absolute_difference_as_percent_of_the_mean_size": 7.5, "mean_absolute_difference_in_changes_between_members_as_percent_of_their_mean_size": 29.5}, "LDA against r²SCAN+rVV10": {"on_each_member's_sign": {"agree": 2, "disagree": 0}, "on_each_pair's_order": {"agree": 1, "disagree": 0}, "mean_difference": -0.284, "mean_absolute_difference_as_percent_of_the_mean_size": 24.1, "mean_absolute_difference_in_changes_between_members_as_percent_of_their_mean_size": 28.6}, "one-shot HSE06 against r²SCAN+rVV10": {"on_each_member's_sign": {"agree": 2, "disagree": 0}, "on_each_pair's_order": {"agree": 1, "disagree": 0}, "mean_difference": 0.217, "mean_absolute_difference_as_percent_of_the_mean_size": 18.5, "mean_absolute_difference_in_changes_between_members_as_percent_of_their_mean_size": 45.4}, "HSE06 against r²SCAN+rVV10": {"on_each_member's_sign": {"agree": 2, "disagree": 0}, "on_each_pair's_order": {"agree": 1, "disagree": 0}, "mean_difference": 0.216, "mean_absolute_difference_as_percent_of_the_mean_size": 18.4, "mean_absolute_difference_in_changes_between_members_as_percent_of_their_mean_size": 44.9}}}]}